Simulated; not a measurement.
{"fragment": "Cp", "formula": "C5H5", "abbreviations": {"Cp": "cyclopentadienyl, C5H5"}, "face": "γ-TiAl(110)", "about": "Part of a network of reactions for the thermal atomic layer deposition of TiAl on itself. The slab was cut from the crystal at rev-vdW-DF2's lattice (a = 2.808, c = 4.064 Å), and is 8.4 Å thick, with its lowest 57% of atoms held and Al outermost. Its indices are those of the usual four-atom cell, whose a is √2 times that one. In rev-vdW-DF2 it had the lowest surface energy, by only 1 to 3%, of 8 endings of 5 low-index faces that aren't polar, each in its smallest cell, at chemical potentials midway between those of the film's equilibria with its two neighbouring solids. In rev-vdW-DF2's tests of this slab with Cl, CO and an adatom, a finer k-mesh than the energies' moved an energy of adsorption by up to 0.02 eV (1.3%), a wider cell (where the site was the same) by 0.02 eV (1.4%), and more held layers by 0.09 eV (6.0%), where the percentages are of those energies' mean size. The film is taken to be this form of the crystal, though it may grow in another, or be amorphous. The clean slab has no moment in rev-vdW-DF2, but r²SCAN+rVV10 has a magnetic state that is 5 meV an atom lower, which isn't used.", "method": "Plane-wave PAW DFT. rev-vdW-DF2 made the structures and vibrations, from starts that learned potentials proposed, and r²SCAN+rVV10, optB88-vdW and RPBE are single points on those structures. optB88-vdW is close kin to rev-vdW-DF2, so their agreement shows little, and RPBE has no dispersion, so it binds large fragments too weakly. A star marks what is adsorbed. Each fragment is alone in its cell on a clean face, where a film that grows is crowded and rough. Energies are electronic, with no zero-point energy unless they say so. The slab is Al48Ti36, with its lowest 48 atoms held, in a cell of 1.37 nm² by 25 Å, with a dipole correction. Its k-mesh is 2×2 shifted for structures and 3×3 for energies, which are extrapolated from a Gaussian smearing of 0.2 eV. Each energy had a search for lower electronic states. rev-vdW-DF2's also tested for a magnet, and the other methods have spin only where it found one. Free molecules and solids were relaxed in rev-vdW-DF2 too, in cells and meshes of their own, and each method has one cutoff for them and the slab. Atoms count as bonded within 1.22 times the sum of their covalent radii plus 0.1 Å, and hollows of different stacking aren't told apart. Wavenumbers are with the slab held still, so by the reduced mass the stretch of a bond to one of its atoms is too low, by up to about half where that atom is much the lighter.", "search": "The learned potential PET-MAD relaxed 112 starts, which were made by docking it at random sites. It then tried 96 changes to the lowest. Another learned potential relaxed 144 more starts. DFT relaxed 3 of the proposed structures.", "known_errors": ["Against 9 binding energies of H, O and small molecules on Ru, Rh and Ir, derived from measurements, the mean absolute error was 0.33 eV (29% of the mean size) in rev-vdW-DF2, 0.49 (43%) in r²SCAN+rVV10, 0.33 (29%) in optB88-vdW and 0.29 (25%) in RPBE. In rev-vdW-DF2, all of them were too strong. RPBE's error is mostly that of NH₃ and two alkanes, which it binds too weakly or not at all. In rev-vdW-DF2, 7 differences between them of over 0.2 eV (0.61 on average) were 25% off, and 100% had the right sign. So rev-vdW-DF2 missed our pass mark (0.2 eV and 25%, with differences under 50% off and 85% right in sign). Trends between faces are barely tested. No measured case had a halogen, a precursor or a large ligand, or was on Mo or a compound.", "A random 75 early fragments were searched again, about three times as hard and from another seed. In rev-vdW-DF2 that found a state over 0.1 eV lower (3% of a mean formation energy) in 6 of them, by at most 0.8 eV. The larger ones among them had had about 50 to 65 starts on PET-MAD, where later ones have 112."], "first_starts_that_became_something_else_on_PET-MAD": {"cyclo[CCHCHCHCH]* + H*": 12}, "formation_energy_eV": {"reaction": "5 CH4(g) → (Cp)* + 7.5 H2(g)", "rev-vdW-DF2": 5.32, "r²SCAN+rVV10": 6.08, "optB88-vdW": 5.24, "RPBE": 6.55, "range": "1.31 eV, 23% of their mean size (0.84 eV without RPBE)", "signs": "agree"}, "in_rev-vdW-DF2": {"bonded": "C to 1 Al (×2)", "bonds_to_the_slab_Å": {"C3–Al(s)": [2.31], "C7–Al(s)": [2.31]}, "own_bonds_Å": {"C1–C3": 1.44, "C3–C5": 1.42, "C5–C7": 1.42, "C1–C9": 1.39, "C7–C9": 1.44}, "bader_charge_e": -0.75, "bader_charges_e": {"C1": -0.08, "C3": -0.35, "C5": -0.08, "C7": -0.35, "C9": -0.07}, "work_function_eV": {"clean": 4.29, "with_it": 4.24}, "largest_move_of_a_slab_atom_Å": 0.19, "wavenumbers_cm-1": "44 62 84 109 190 205 571 572 719 730 754 818 821 838 857 985 998 1043 1048 1105 1238 1339 1343 1401 1428 3098 3099 3123 3138 3141", "structure_Å": "C1 0.00 0.00 2.62; H2 0.85 -0.67 2.70; C3 -1.37 -0.41 2.46; H4 -1.76 -1.41 2.63; C5 -2.16 0.77 2.41; H6 -3.24 0.81 2.33; C7 -1.29 1.89 2.47; H8 -1.61 2.92 2.65; C9 0.05 1.39 2.62; H10 0.94 2.00 2.71; Al(s) -1.10 -0.69 0.18; Al(s) -1.09 2.17 0.18"}, "run_times": ["a search for a fragment's poses with the learned potential PET-MAD (94 atoms): 593 s on 16 vCPUs (AMD EPYC).", "relaxations with a learned potential, and not DFT (94 atoms): 20 s on one shared H100.", "rev-vdW-DF2 relaxation of a slab, 4 runs (84 to 94 atoms): 24 to 418 s each on 16 vCPUs (AMD EPYC, Intel Xeon).", "rev-vdW-DF2 single point on a slab, with a search for lower electronic states, 3 runs (84 to 94 atoms): 22 to 267 s each on 16 vCPUs (AMD EPYC).", "r²SCAN+rVV10 single point on a slab, with a search for lower electronic states, 2 runs (84 to 94 atoms): 85 to 155 s each on 16 vCPUs (AMD EPYC).", "optB88-vdW single point on a slab, with a search for lower electronic states, 2 runs (84 to 94 atoms): 35 to 181 s each on 16 vCPUs (AMD EPYC, Intel Xeon).", "RPBE single point on a slab, with a search for lower electronic states, 2 runs (84 to 94 atoms): 26 to 38 s each on 16 vCPUs (AMD EPYC).", "rev-vdW-DF2 force constants of an adsorbate by finite differences in the DFT code, 2 runs (94 atoms): 589 to 710 s each on 16 vCPUs (Intel Xeon)."]}